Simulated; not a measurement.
{"formula": "SrHf3N4", "space_group": "P6_3/mmc", "property": "plasma frequency and Fermi velocity", "method": {"name": "r²SCAN", "program": "The DFT code and BoltzTraP2 26.3.1", "known_error": "In our tests on 28 metals, its plasma frequencies missed the measured ones by 13% in the median and were mostly too high, most of all in the magnets Fe and FeSn, at 1.7 and 2.6 times the measured."}, "notes": ["BoltzTraP2 interpolated the bands from 10269 irreducible k-points. The sums over the Fermi surface are at 300 K, without spin–orbit coupling. The plasma frequency is Drude's, unscreened. All electrons are taken to have one mean free path λ, which isn't calculated. Correlations that make electrons heavier are left out."], "caution": "Some of these results are doubtful; see the notes after them.", "values": {"plasma_frequency_eV": 4.61, "rms_fermi_velocity_1e5_m_per_s": 7.06, "resistivity_times_mean_free_path_1e-16_ohm_m2": 17.1, "lowest_plasma_frequency_eV": 3.98, "highest_plasma_frequency_eV": 4.9, "resistivity_times_mean_free_path_along_best_axis_1e-16_ohm_m2": 14.9, "resistivity_times_mean_free_path_along_worst_axis_1e-16_ohm_m2": 24.5}, "structure": {"cell": {"a": 3.255, "c": 22.298}, "sites": [["Sr", "2c", "1/3", "2/3", 0.25], ["Hf", "2a", 0, 0, 0], ["Hf", "4f", "1/3", "2/3", 0.6179], ["N", "4e", 0, 0, 0.1689], ["N", "4f", "1/3", "2/3", 0.0582]], "relaxed_in": "r²SCAN", "starting_structure": "a calculated one from the Alexandria database"}, "ground_state": {"method": "r²SCAN", "program": "dft", "energy_above_hull_meV_per_atom": 14, "magnetic_order": "none"}, "notes_on_the_results": {"notes": ["The plasma frequency is 4.90 eV in the ab plane and 3.98 along c, with a root mean square of 4.61. On their own k-mesh, these sums have 0.21 states per eV and atom at the Fermi level.", "The resistivity times λ is 14.9 × 10⁻¹⁶ Ω m² in the ab plane and 24.5 along c, with a harmonic mean of 17.1.", "These figures aren't quite converged: between the two densest k-meshes that were used, the lowest, the middle and the highest plasma frequency differ by 0.35, 0.03 and 0.03 eV, and their root mean square by 2%."]}, "run_times": {"this_property": ["r²SCAN single point with band energies, 9 runs (16 atoms, 288 k-points): from 25 s (bands at 88 k-points) to 3.7 min (bands at 320 k-points) on 4 vCPUs, summing to 16 min.", "r²SCAN single point with band energies, 4 runs (16 atoms, 288 k-points): from 4 s (bands at 1,339 k-points) to 4 s (bands at 1,467 k-points) on one H100 GPU, summing to 16 s.", "r²SCAN single point with band energies, 8 runs (16 atoms, 288 k-points): from 30 s to 2.7 min (both of those: bands at 1,467 k-points) on 16 vCPUs, summing to 8.3 min.", "BoltzTraP2, band interpolation and Boltzmann transport, 5 runs (16 atoms, 6 bands): from 11 s (48 irreducible k-points) to 41 s (1,450 irreducible k-points) on 4 vCPUs (AMD EPYC), summing to 98 s.", "BoltzTraP2, band interpolation and Boltzmann transport, 2 runs (16 atoms, 6 bands): 2.8 min (4,018 irreducible k-points) and 12 min (10,269 irreducible k-points) on 32 vCPUs (AMD EPYC).", "Together these used 11 vCPU-hours and 16 s of an H100."]}}